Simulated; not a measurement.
{"formula": "Ca2Mg3Al", "space_group": "R-3m", "property": "plasma frequency and Fermi velocity", "method": {"name": "r²SCAN", "program": "The DFT code and BoltzTraP2 26.3.1", "known_error": "In our tests on 28 metals, its plasma frequencies missed the measured ones by 13% in the median and were mostly too high, most of all in the magnets Fe and FeSn, at 1.7 and 2.6 times the measured."}, "notes": ["BoltzTraP2 interpolated the bands from 1024 irreducible k-points. The sums over the Fermi surface are at 300 K, without spin–orbit coupling. The plasma frequency is Drude's, unscreened. All electrons are taken to have one mean free path λ, which isn't calculated. Correlations that make electrons heavier are left out."], "values": {"plasma_frequency_eV": 4.73, "rms_fermi_velocity_1e5_m_per_s": 6.08, "resistivity_times_mean_free_path_1e-16_ohm_m2": 14.5, "lowest_plasma_frequency_eV": 4.44, "highest_plasma_frequency_eV": 5.26, "resistivity_times_mean_free_path_along_best_axis_1e-16_ohm_m2": 12.3, "resistivity_times_mean_free_path_along_worst_axis_1e-16_ohm_m2": 15.8}, "structure": {"cell": {"a": 6.045, "c": 14.893}, "sites": [["Ca", "6c", 0, 0, 0.3728], ["Mg", "9d", 0.5, 0, 0.5], ["Al", "3a", 0, 0, 0]], "relaxed_in": "r²SCAN", "starting_structure": "a calculated one from the Alexandria database"}, "ground_state": {"method": "r²SCAN", "program": "dft", "energy_above_hull_meV_per_atom": 30, "magnetic_order": "none"}, "notes_on_the_results": {"notes": ["The plasma frequency is 4.44 eV in the ab plane and 5.26 along c, with a root mean square of 4.73. On their own k-mesh, these sums have 0.61 states per eV and atom at the Fermi level.", "The resistivity times λ is 15.8 × 10⁻¹⁶ Ω m² in the ab plane and 12.3 along c, with a harmonic mean of 14.5."]}, "run_times": {"this_property": ["r²SCAN single point with band energies, 2 runs (6 atoms, 7×7×7 k-mesh): 11 s (bands at 146 k-points) and 13 s (bands at 65 k-points) on 4 vCPUs (AMD EPYC).", "r²SCAN single point with band energies, 5 runs (6 atoms, 7×7×7 k-mesh): from 5 s (bands at 344 k-points) to 11 s (bands at 1,024 k-points) on 16 vCPUs (AMD EPYC), summing to 37 s.", "BoltzTraP2, band interpolation and Boltzmann transport, 4 runs (6 atoms, 5 bands): from 6 s (65 irreducible k-points) to 14 s (1,024 irreducible k-points) on 4 vCPUs (AMD EPYC), summing to 35 s.", "Together these used 14 vCPU-minutes."]}}